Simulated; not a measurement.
{"material": "Fm-3m HoS(100) on Fm-3m Co₂MnSi(110)", "family": "joints between two conductors", "design": {"substrate": "Co2MnSi", "film": "HoS", "fit": 1}, "method": "One abrupt interface between two stoichiometric slabs in vacuum, at 0 K, with the film strained to the substrate. Indices are on the axes of each space group's standard setting. Each crystal was relaxed beforehand in r²SCAN+rVV10 in VASP. The learned potential PET-MAD ranked its faces and endings, and with D3 chose the arrangement, and but for magnetic metals and some other magnets set the film's thinning and inner displacements and each slab's far face, which DFT holds as they are. r²SCAN+rVV10 in our DFT code (PAW, 480 eV, dipole correction) relaxed up to 6 Å on each side of the interface, and the same atoms of each slab alone, for up to three pairs of endings. The values are those of the pair with the highest work of separation less the cost of its two cuts, which is the potential's less what the bare slabs gain in DFT.", "check_against_measurements": {"summary": "The works were compared with published values for 30 pairs. The 6 pairs of solid elements, whose values rest on estimated surface energies, were 0.27 J/m² off (root mean square), but the 24 of a metal on a carbide, nitride or boride, mostly measured as liquid drops and then raised by 28% (the median by which the solid metals' calculated surface energies exceed their liquids' measured surface tensions), were 1.3 J/m² too high on average, and their differences hardly beat predicting none (1.15 against 1.26 J/m²). The work functions of 41 faces, nearly all of elements, were 0.31 eV off, and 0.11 eV too low on average. Works between other compounds, and the distance, are unchecked. About a fifth of the library was added after this comparison: most of its magnets, ordered alloys and semimetals, every crystal of over 24 atoms, and those with Pr, Nd or a noble gas.", "properties": {"work of separation": {"bar": "missed, with an error in a change of 1.18 J/m², against a bar of 0.45 and 1.44 for predicting no change", "least_change_taken_as_resolved": "1.45 J/m²"}, "contact potential": {"bar": "missed, with an error in a change of 0.41 eV, against a bar of 0.30 and 0.82 for predicting no change", "least_change_taken_as_resolved": "0.45 eV"}}}, "warnings": ["The 4f electrons of Ho are held in the core, as for a trivalent atom, by pslibrary's PAW files with an added f projector that was set by agreement with VASP.", "Nothing tests how far the two crystals would react in time, or whether this interface could be grown. Other faces, endings or oxygen contents can give very different values."], "caution": "Some of these results are doubtful; see the notes after them.", "substrate": {"formula": "Co2MnSi", "space_group": "Fm-3m", "lattice_lengths_A": [5.573, 5.573, 5.573], "face": "(110)", "cells_in_the_ending": 1, "outer_planes_before_relaxing": "Co₂MnSi, Co₂MnSi at 2.0 Å", "on_the_relaxed_bare_face": "each element's outermost atom lies at a depth of 0.0 Å for Mn, 0.1 Å for Co and 0.2 Å for Si", "bare_work_function_eV": 4.78}, "film": {"formula": "HoS", "space_group": "Fm-3m", "lattice_lengths_A": [5.457, 5.457, 5.457], "face": "(100)", "cells_in_the_ending": 1, "outer_planes_before_relaxing": "HoS, HoS at 2.7 Å", "on_the_relaxed_bare_face": "each element's outermost atom lies at a depth of 0.0 Å for S and 0.4 Å for Ho", "note": "The lattice lengths are the unstrained crystal's, and the bare levels the strained film's.", "bare_work_function_eV": 2.52}, "fit": "3 cells of HoS(100) on 2 of Co₂MnSi(110), with [011] along [1-10], in 43.9 Å² and 78 atoms; the film is strained by +2.1% and −3.7% in the plane and +0.4% along its normal", "values": {"work_of_separation_J_per_m2": 2.17, "shortest_distance_across_A": 2.61, "contact_potential_eV": -2.26}, "standard_errors": {}, "definitions": {"work_of_separation_J_per_m2": "The energy to part the interface into two relaxed slabs, with the film still strained.", "shortest_distance_across_A": "The shortest distance between an atom of the substrate and one of the film.", "contact_potential_eV": "The film's work function less the substrate's, on the bare faces that join."}, "search": ["the learned potential PET-MAD, with D3's dispersion, relaxed 32 placings, and has a work of separation of 2.15 J/m² for this one", "Co₂MnSi ends, before relaxing and in one cell of its face, in Co₂MnSi, Co₂MnSi at 2.0 Å", "HoS ends, before relaxing and in one cell of its face, in HoS, HoS at 2.7 Å", "the potential has no spin, and was given Ni in place of Co and Y in place of Ho", "in the search, ferromagnetic Co₂MnSi kept its bulk's structure throughout"], "other_endings": [], "bonding": "shortest distance across 2.61 Å (Ho–Co, the film's atom first); contacts within 1.17 times their covalent radii and 0.7 Å of both atoms' shortest: Ho–Co 9.1 per nm² at 2.61–2.78 Å, Ho–Si 4.6 per nm² at 3.17 Å, Ho–Mn 9.1 per nm² at 3.22–3.23 Å", "structure": {"cell_A": [[3.941, 0.0, 0.0], [0.0, 11.146, 0.0], [0.0, 0.0, 38.4]], "symbols": "Co Co Mn Si Co Co Mn Si Co Co Mn Si Co Co Mn Si Co Co Mn Si Co Co Mn Si Co Co Mn Si Co Co Mn Si Co Co Mn Si Co Co Mn Si Co Co Mn Si Co Co Mn Si Ho S Ho S Ho S Ho S Ho S Ho S Ho S Ho S Ho S Ho S Ho S Ho S Ho S Ho S Ho S", "substrate_atoms": 48, "positions_from_the_learned_potential_A": [[0.0, 4.18, 7.1], [0.0, 1.39, 7.1], [1.97, 2.79, 7.1], [1.97, 0.0, 7.1], [1.97, 1.39, 9.07], [1.97, 4.18, 9.07], [0.0, 0.0, 9.07], [0.0, 2.79, 9.07], [0.0, 4.18, 11.04], [0.0, 1.39, 11.04], [1.97, 2.79, 11.04], [1.97, 0.0, 11.04], [1.97, 1.39, 13.01], [1.97, 4.18, 13.01], [0.0, 0.0, 13.01], [0.0, 2.79, 13.01], [0.0, 4.18, 14.98], [0.0, 1.39, 14.98], [1.97, 2.79, 14.98], [1.97, 0.0, 14.98], [1.97, 1.39, 16.95], [1.97, 4.18, 16.95], [0.0, 0.0, 16.95], [0.0, 2.79, 16.95], [0.0, 9.75, 7.1], [0.0, 6.97, 7.1], [1.97, 8.36, 7.1], [1.97, 5.57, 7.1], [1.97, 6.97, 9.07], [1.97, 9.75, 9.07], [0.0, 5.57, 9.07], [0.0, 8.36, 9.07], [0.0, 9.75, 11.04], [0.0, 6.97, 11.04], [1.97, 8.36, 11.04], [1.97, 5.57, 11.04], [1.97, 6.97, 13.01], [1.97, 9.75, 13.01], [0.0, 5.57, 13.01], [0.0, 8.36, 13.01], [0.0, 9.75, 14.98], [0.0, 6.97, 14.98], [1.97, 8.36, 14.98], [1.97, 5.57, 14.98], [1.97, 6.97, 16.95], [1.97, 9.75, 16.95], [0.0, 5.57, 16.95], [0.0, 8.36, 16.95], [1.98, 2.81, 30.98], [0.01, 0.95, 31.3], [0.01, 0.95, 28.42], [1.98, 2.81, 28.34], [1.98, 2.81, 25.62], [0.01, 0.95, 25.62], [0.01, 0.95, 22.9], [1.98, 2.81, 22.79], [1.97, 2.81, 19.37], [0.0, 0.97, 20.17], [1.98, 10.24, 30.98], [0.01, 8.38, 31.3], [0.01, 8.38, 28.42], [1.98, 10.24, 28.34], [1.98, 10.24, 25.62], [0.01, 8.38, 25.62], [0.01, 8.38, 22.9], [1.98, 10.24, 22.78], [1.97, 10.29, 19.49], [3.94, 8.38, 20.18], [1.98, 6.52, 30.98], [0.01, 4.67, 31.3], [0.01, 4.67, 28.42], [1.98, 6.52, 28.34], [1.98, 6.52, 25.62], [0.01, 4.67, 25.62], [0.01, 4.67, 22.9], [1.98, 6.53, 22.78], [1.97, 6.48, 19.49], [0.0, 4.65, 20.17]], "relaxed_positions_A": [[0.0, 4.18, 7.1], [0.0, 1.39, 7.1], [1.97, 2.79, 7.1], [1.97, 0.0, 7.1], [1.97, 1.39, 9.07], [1.97, 4.18, 9.07], [0.0, 0.0, 9.07], [0.0, 2.79, 9.07], [0.0, 4.18, 11.04], [0.0, 1.39, 11.04], [1.97, 2.79, 11.04], [1.97, 0.0, 11.04], [1.97, 1.39, 13.01], [1.97, 4.18, 13.01], [-0.0, -0.0, 13.0], [-0.0, 2.79, 13.01], [0.0, 4.2, 14.97], [0.0, 1.37, 14.97], [1.97, 2.79, 14.95], [1.97, -0.01, 15.01], [1.97, 1.44, 16.92], [1.97, 4.13, 16.91], [0.0, 0.02, 17.07], [0.0, 2.79, 16.85], [0.0, 9.75, 7.1], [0.0, 6.97, 7.1], [1.97, 8.36, 7.1], [1.97, 5.57, 7.1], [1.97, 6.97, 9.07], [1.97, 9.75, 9.07], [0.0, 5.57, 9.07], [0.0, 8.36, 9.07], [0.0, 9.75, 11.04], [0.0, 6.97, 11.04], [1.97, 8.36, 11.04], [1.97, 5.57, 11.04], [1.97, 6.96, 13.0], [1.97, 9.76, 13.0], [-0.0, 5.57, 13.0], [0.0, 8.36, 13.01], [0.0, 9.76, 14.97], [0.0, 6.95, 14.98], [1.97, 8.36, 14.92], [1.97, 5.58, 15.01], [1.97, 7.07, 16.9], [1.97, 9.65, 16.9], [0.0, 5.55, 17.09], [0.0, 8.36, 16.89], [1.97, 2.82, 30.93], [0.0, 0.96, 31.25], [0.0, 0.96, 28.36], [1.97, 2.82, 28.29], [1.97, 2.82, 25.57], [0.0, 0.96, 25.57], [0.0, 0.96, 22.83], [1.97, 2.82, 22.77], [1.97, 2.81, 19.33], [0.0, 0.95, 20.15], [1.97, 10.25, 30.93], [0.0, 8.39, 31.25], [0.0, 8.39, 28.36], [1.97, 10.25, 28.29], [1.97, 10.25, 25.57], [0.0, 8.39, 25.57], [0.0, 8.39, 22.85], [1.97, 10.25, 22.78], [1.97, 10.27, 19.45], [3.94, 8.39, 20.19], [1.97, 6.53, 30.93], [0.0, 4.68, 31.25], [0.0, 4.67, 28.36], [1.97, 6.53, 28.29], [1.97, 6.53, 25.57], [0.0, 4.67, 25.57], [0.0, 4.68, 22.83], [1.97, 6.53, 22.77], [1.97, 6.52, 19.45], [0.0, 4.68, 20.14]], "largest_force_eV_per_A": 0.057}, "notes_on_the_results": {"known_limit": "Where our DFT code holds a lanthanide's 4f shell in the core, it uses pslibrary's PAW files with an added f projector. That projector was set by agreement with VASP, so a repeat in VASP isn't wholly independent. "}, "run_times": ["structure search with the learned potential PET-MAD and D3 (78 atoms): 61 s on 16 vCPUs (Intel Xeon).", "r²SCAN+rVV10 relaxation of a slab in our DFT code, 3 runs (30 to 78 atoms): 51 to 655 s each on 16 vCPUs (AMD EPYC, Intel Xeon).", "r²SCAN+rVV10 single point of a slab in our DFT code, 3 runs (30 to 78 atoms): 26 to 561 s each on 16 vCPUs (AMD EPYC, Intel Xeon)."]}